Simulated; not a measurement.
{"formula": "MnPd15Sb4", "space_group": "P4/mmm", "property": "Mössbauer parameters", "of": {"nucleus": "121Sb"}, "method": {"name": "r²SCAN", "program": "dft", "known_error": "In our tests its isomer shifts missed 16 measured ones by 0.5 mm/s on average, and its quadrupole couplings missed 83 measured ones of various elements, three of them Sb's, by 10% in the median."}, "notes": ["The parameters are for atoms at rest. Velocities are for the γ ray of 37.13 keV. The coupling is eQVzz, for the ground level's tabulated quadrupole moment Q of −543 mb (Stone, IAEA, INDC(NDS)-0833, 2021). A site's number counts its element's sites in the structure's order.", "The hyperfine field rests on the calculated magnetic order, leaves out its orbital and dipolar parts, and isn't given as a value. At Sb in Pd₂MnSb it was 15% too large (Phys. Rev. C 13, OSTI 7362589).", "The isomer shift is against InSb, from the density at the nucleus by a straight line that is fitted to the measured shifts of 16 sites. In our tests that line put InSb itself at +0.47 mm/s, and not at zero. How well it ranks similar crystals hasn't been tested.", "Spin–orbit coupling is left out, which can move the gradients at and beside Sb. In our tests it moved some heavy elements' by next to nothing, and Bi's in Bi₂Se₃ by over half.", "The gradients are those of the magnetic state, whose order, uneven filling of the orbitals or slight distortion can give a site a gradient or an asymmetry that the structure's symmetry forbids.", "The remaining notes are on the crystal's structure and ground state.", "r²SCAN can give a metal moments that are too large, or that the real one lacks, and can choose the wrong order."], "caution": "Some of these results are doubtful; see the notes after them.", "values": {"sites": {"Sb1": {"isomer_shift_mm_per_s": 0.6, "quadrupole_coupling_mm_per_s": -0.5, "Vzz_1e21_V_per_m2": 1.14, "asymmetry": 0, "Vzz_axis": "along c", "contact_hyperfine_field_T": null}, "Sb2": {"isomer_shift_mm_per_s": 0.42, "quadrupole_coupling_mm_per_s": -0.34, "Vzz_1e21_V_per_m2": 0.77, "asymmetry": 0, "Vzz_axis": "along c", "contact_hyperfine_field_T": null}}, "mean_isomer_shift_mm_per_s": 0.51}, "structure": {"cell": {"a": 4.012, "c": 19.867}, "sites": [["Mn", "1a", 0, 0, 0], ["Pd", "1c", 0.5, 0.5, 0], ["Pd", "2e", 0, 0.5, 0.5], ["Pd", "2h", 0.5, 0.5, 0.2001], ["Pd", "2h", 0.5, 0.5, 0.3998], ["Pd", "4i", 0, 0.5, 0.0964], ["Pd", "4i", 0, 0.5, 0.2986], ["Sb", "2g", 0, 0, 0.1905], ["Sb", "2g", 0, 0, 0.3972]], "relaxed_in": "r²SCAN", "starting_structure": "a calculated one from the Alexandria database"}, "ground_state": {"method": "r²SCAN", "program": "dft", "energy_above_hull_meV_per_atom": 38, "magnetic_order": "ferromagnetic", "kind_of_order_is_decided_in_this_method": false}, "notes_on_the_results": {"notes": ["At Sb1 the calculation gives a contact hyperfine field of +3.6 T, counted as positive along the crystal's net spin moment.", "At Sb2, a coarser mesh of k-points changes the quadrupole coupling by 0.08 mm/s.", "At Sb2 the calculation gives a contact hyperfine field of +1.0 T, counted as positive along the crystal's net spin moment.", "By Löwdin's projections, Sb1's valence shell holds 1.62 s and 3.14 p electrons, of which the p orbital along the axis of Vzz holds 1.05 electrons, and the two across it 1.05 each on average; Sb2's valence shell holds 1.63 s and 3.10 p electrons, of which the p orbital along the axis of Vzz holds 1.03 electrons, and the two across it 1.04 each on average. These counts move charge from anions to cations, so they compare only between sites with like neighbours, and to about 0.03 electron. In our tests an imbalance of under 0.2 electron followed the gradient poorly. In a few test crystals an s electron was worth about −19 mm/s of shift, and a p electron +1.", "The remaining notes are on the crystal's structure and ground state.", "The magnetic order is undecided, since the lowest states are too close to rank with confidence."]}, "run_times": {"this_property": ["r²SCAN single point with electric field gradients, 2 runs (20 atoms, spin-polarised): 74 s (288 k-points) and 2.5 min (576 k-points) on 16 vCPUs (Intel Xeon).", "r²SCAN single point (20 atoms, 676 k-points, spin-polarised): 3.0 min on 16 vCPUs (Intel Xeon).", "Together these used 1.8 vCPU-hours."]}}